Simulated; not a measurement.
{"formula": "Ba2P2S6", "space_group": "P2_1/c", "property": "point defect", "of": {"defect": "S vacancy", "site": ["S", "4e", 0.3136, 0.5265, 0.2508]}, "method": {"name": "HSE06 supercell at one k-point, with the atoms held where r²SCAN+rVV10 left them after a search in PBEsol, and corrected for its size", "program": "VASP 6.6.1, with our DFT code for the band gap and the permittivities, and pydefect 0.10.1 for the correction", "known_error": "Seven anion vacancies' levels were 0.5 eV from measured ones on average."}, "notes": ["Only the nearest neighbours are listed, so longer bonds may be left out.", "The remaining notes are on the crystal's structure and ground state.", "The gap in r²SCAN+rVV10 is typically 20 to 30% too narrow, by our tests."], "caution": "Some of these results are doubtful; see the notes after them.", "structure": {"cell": {"a": 6.738, "b": 7.568, "c": 11.951, "beta": 123.17}, "sites": [["Ba", "4e", 0.2103, 0.0932, 0.2497], ["P", "4e", 0.1067, 0.6154, 0.061], ["S", "4e", 0.1369, 0.2054, 0.9622], ["S", "4e", 0.283, 0.7023, 0.9784], ["S", "4e", 0.3136, 0.5265, 0.2508]], "relaxed_in": "r²SCAN+rVV10", "starting_structure": "a measured one from the Crystallography Open Database"}, "values": {"host_band_gap_eV": 4.3, "stable_charges": null, "transition_levels": [{"charges": "+2/+1", "above_valence_band_eV": 0.33, "below_conduction_band_eV": 3.96}, {"charges": "+1/0", "above_valence_band_eV": 0.78, "below_conduction_band_eV": 3.52}, {"charges": "0/-2", "above_valence_band_eV": null, "below_conduction_band_eV": null}]}, "ground_state": {"method": "r²SCAN+rVV10", "program": "our DFT code", "energy_above_hull_meV_per_atom": 0, "magnetic_order": "none"}, "notes_on_the_results": {"notes": ["Charges from +2 to −2 were calculated, in a supercell of 60 atoms whose images lie 10.1 Å apart. There, at one mean-value k-point, away from Γ, VASP relaxed twelve defect structures with PBEsol, and then, with r²SCAN+rVV10, the best at each charge that the defect held. A relaxation stops, often at its first step in the second functional, once it is predicted to gain under 4 meV more in the first or 8 meV in the second, and that gain is counted. One that runs out of steps may have up to 50 meV left. The size correction (after Kumagai and Oba) uses a static permittivity of 8.2 to 9.1 by axis. Of three sites it is on the one that is lowest at a charge of 0, by 0.06 and 0.10 eV in PBEsol. Its other charges were started only there, and on another site its levels may differ.", "VASP then ran HSE06 on five of the defect's structures and on the perfect cell, with the atoms held. Those are the states that were stable in r²SCAN or might become so, and the hybrid hasn't tested any other charge. The valence-band top is the perfect cell's highest level, moved by r²SCAN's step from its k-point to the true top, and the gap of 4.3 eV is HSE06's by our DFT code.", "The study in r²SCAN has these doubts. At a charge of −2, but for the move of the conduction-band bottom to HSE06's, electrons are bound hardly more deeply than in the perfect crystal, if at all, and may lie on the host. So that charge isn't counted. Whether a charge more negative than 0 is stable isn't known, since that turns on an energy that this method can't give. The hybrid ran only on its structures, so a level beside a charge of −2 isn't settled here either.", "As the Fermi level rises through the gap, the defect's charge seems to go from +2 to +1, then 0, then −2. (+2/+1) lies 0.33 eV above the valence-band top and 3.96 eV below the conduction-band bottom. (+1/0) lies 0.78 eV above the valence-band top and 3.52 eV below the conduction-band bottom. (0/−2) isn't settled, and came out 3.61 eV above the valence-band top and 0.69 eV below the conduction-band bottom. It takes more than one electron at once (negative U), and there the charge −1 lies 0.40 eV higher.", "Counting from the valence-band top, the study from r²SCAN+rVV10's energies, in the same gap, has (+2/+1) at 0.35 eV; (+1/0) at 0.86 eV; (0/−2) at 3.58 eV. Not all of that study's levels are settled.", "At a charge of 0, its nearest P (at first 2.02 Å away) moves about 0.25 Å inwards. At a charge of +1, with one unpaired electron and 78% of the atoms' spin on one P and two S, its nearest P (at first 2.02 Å away) moves about 0.05 Å outwards. At a charge of −2, one S atom nearby moves 1.8 Å, to lie between two empty sites, and then has 1 P at 2.21 Å. At a charge of +2, its nearest P (at first 2.02 Å away) moves about 0.55 Å outwards.", "In the study in r²SCAN, the last hole at a charge of +2 is bound hardly more deeply, if at all, than one that traps itself in the perfect crystal, which gains perhaps 0.21 eV with its self-interaction avoided. So it may belong or pass to the host, and that charge may not be stable. HSE06 often makes so wide a gap too narrow, by a few tenths of an eV or, in the widest, by over 2 eV, so levels may lie further from one edge or both than is given, and one just inside the true gap may be missed."]}, "run_times": {"this_property": ["Our DFT code, r²SCAN single point (20 atoms, 24 k-points): 14 s on 4 vCPUs (AMD EPYC).", "Our DFT code, r²SCAN single point (20 atoms, 72 k-points): 11 s on 16 vCPUs (AMD EPYC).", "Our DFT code, r²SCAN single point with band energies, 2 runs (20 atoms, 24 k-points): 9 s (bands at 31 k-points) and 14 s (bands at 52 k-points) on 16 vCPUs (AMD EPYC).", "Our DFT code, r²SCAN single point with band energies (20 atoms, 36 k-points, bands at 4 k-points): 16 s on 4 vCPUs (AMD EPYC).", "Our DFT code, HSE06 single point with band energies (20 atoms, 12 k-points, bands at 5 k-points): 3.0 min on 16 vCPUs (AMD EPYC).", "Our DFT code, r²SCAN DFPT Γ-point phonons, permittivity and Born charges with their ground state (20 atoms, 24 k-points, further k-points of its own for the field's response): 62 s on 16 vCPUs (AMD EPYC).", "pydefect, finite-size charge corrections, 16 runs: 2 to 4 s each on 4 vCPUs (AMD EPYC), summing to 40 s.", "Its runs, timed or not, include those on the perfect crystal, and the semilocal search for the defect's structures."]}}